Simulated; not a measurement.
{"formula": "Sn3N4", "space_group": "Fd-3m", "property": "the elastic constants, and the bulk, shear and Young's moduli", "method": {"name": "small strains, starting from the crystal as relaxed in LDA", "program": "our DFT code", "run_in": "LDA", "as_run": ["Our DFT code strained the relaxed crystal, in LDA."], "in_general": "The cell is strained slightly along each independent direction, its atoms are relaxed, and the elastic constants are read from the stresses, in the ground state's own method and magnetic order. The moduli are Hill's means for a dense polycrystal at 0 K. They say how a perfect crystal gives at first, and nothing of when it yields or breaks. Our DFT code, VASP or ABINIT gives the forces and stresses, and our own scripts fit the constants to them. Outside our DFT code they also relax the atoms, and they correct VASP's stress for its cutoff."}, "notes": ["Our DFT code strained the relaxed crystal, in LDA."], "values": {"bulk_modulus_in_GPa": 189, "shear_modulus_in_GPa": 104, "Young's_modulus_in_GPa": 264}, "structure": {"origin_choice": 2, "cell": {"a": 8.972}, "sites": [["Sn", "8a", 0.125, 0.125, 0.125], ["Sn", "16d", 0.5, 0.5, 0.5], ["N", "32e", 0.2589, 0.2589, 0.2589]], "relaxed_in": "LDA", "starting_structure": "a calculated one from the Materials Project"}, "notes_on_the_results": {"notes": ["Elastic constants in GPa (atoms relaxed under strains of about 1%): C₁₁ = 282, C₁₂ = 143, C₄₄ = 136.", "A polycrystal, by Hill's mean: bulk modulus 189 GPa, shear modulus 104 GPa, Young's modulus 264 GPa, Poisson's ratio 0.27."]}, "run_times": {"this_calculation": ["Our DFT code, LDA relaxation in a fixed cell for the elastic constants, 2 runs (14 atoms, 7×7×7 k-mesh, 3 steps): 8 s each on 16 vCPUs (AMD EPYC)."]}}